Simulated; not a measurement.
{"formula": "TlCr(SO4)2", "space_group": "P-3", "property": "Bader charges", "method": {"name": "r²SCAN+U (U = 1 eV on Cr), with Bader's analysis of the density", "program": "our DFT code", "known_error": "In our tests on over 100 crystals, our DFT code's and VASP's mean charges of an element differed by 0.01 e in the median, and by about 0.3 e at most, in perchlorates, where our DFT code's match a calculation with all the electrons."}, "notes": ["A Bader charge is not an oxidation state: in a salt it's usually smaller, and in an alloy it also counts how the atoms share the space.", "Our own script averages the atoms' charges, and gives any maximum of the density on a bond between two like atoms of a non-metal or metalloid to those atoms.", "The values leave out spin–orbit coupling.", "The remaining notes are on the crystal's structure and ground state.", "In our tests on oxides, the gap in r²SCAN with a U missed measured ones by 0.5 eV on average, and was about as often too wide as too narrow.", "r²SCAN+U can choose the wrong magnetic order, or give one to a crystal that really has none."], "caution": "The crystal's structure or ground state is in some doubt; see the notes after the results.", "structure": {"cell": {"a": 4.792, "c": 8.39}, "sites": [["Tl", "1a", 0, 0, 0], ["Cr", "1b", 0, 0, 0.5], ["S", "2d", "1/3", "2/3", 0.3005], ["O", "2d", "1/3", "2/3", 0.127], ["O", "6g", 0.0612, 0.3572, 0.3595]], "relaxed_in": "r²SCAN+U (U = 1 eV on Cr)", "starting_structure": "a calculated one from the Open Quantum Materials Database"}, "values": {"mean_charges_e": {"Tl": 0.89, "Cr": 2.02, "S": 4.1, "O": -1.39}, "mean_basin_volumes_Å3": {"Tl": 30.3, "Cr": 7.6, "S": 3.5, "O": 14.8}}, "ground_state": {"method": "r²SCAN+U", "program": "our DFT code", "energy_above_hull_meV_per_atom": 0, "magnetic_order": "ferromagnetic", "kind_of_order_is_decided_in_this_method": false}, "notes_on_the_results": {"notes": ["The basins leave out 2% of the cell, where the density is under 0.001 electrons per bohr³.", "The remaining notes are on the crystal's structure and ground state.", "The magnetic order is undecided, since the lowest states are too close to rank with confidence."]}, "run_times": {"this_property": ["Our DFT code, r²SCAN+U single point with Bader charges (12 atoms, 8×8×8 k-mesh, spin-polarised): 30 s on 16 vCPUs (Intel Xeon)."]}}